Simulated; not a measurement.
{"formula": "Nb2SnC", "space_group": "P6_3/mmc", "property": "the thermal expansion, the Grüneisen parameter, and the volume and bulk modulus when warm", "method": {"name": "quasi-harmonic phonons, starting from the crystal as relaxed in r²SCAN", "program": "The DFT code; the learned potential PET-OMAD; the learned potential PET-MAD; the learned potential PET-OMat", "settings": {"functional": "PBEsol", "axes": false}, "run_in": "PBEsol", "by_quantity": ["bulk modulus: PBEsol, Reuss's bound at 300 K, on the crystal relaxed again in that", "Grüneisen parameter: PBEsol, quasi-harmonic to first order, at 300 K, on the crystal relaxed again in that", "heat capacity: PBEsol, quasi-harmonic to first order, at constant pressure, with the electrons' part, if any, at 300 K, on the crystal relaxed again in that", "linear thermal expansion: PBEsol, quasi-harmonic to first order, at 300 K, on the crystal relaxed again in that; a mean over directions", "mean linear thermal expansion: PBEsol, quasi-harmonic to first order, on the crystal relaxed again in that; a mean over directions"], "in_general": "Phonons at a few wavevectors are calculated with the crystal pulled and pushed, after relaxing it in the chosen functional. Grüneisen's relation gives the expansion, at the volume of 0 K. Further anharmonicity and magnetic disorder are left out. For 50 simple crystals at 300 K, PBEsol and r²SCAN were typically 5–10% off measurement, and one time in ten a quarter off (Adachi, 2009; Corruccini and Gniewek, 1961; others). The DFT code gives the forces and stresses. Our own scripts take the compliance and the phonons by finite differences, and sum over the modes. Learned potentials, on structures that they relaxed, usually guide the choice of wavevectors and swelling.", "caveats": ["Learned potentials only chose its wavevectors and screened its stability.", "This first-order formula was chosen here over the full quasi-harmonic one because it matched measured expansions better, and this crystal may have been among those compared."]}, "structure": {"cell": {"a": 3.265, "c": 13.789}, "sites": [["Nb", "4f", "1/3", "2/3", 0.5824], ["Sn", "2c", "1/3", "2/3", 0.25], ["C", "2a", 0, 0, 0]], "relaxed_in": "r²SCAN", "starting_structure": "a calculated one from the Materials Project"}, "values": {"mean_linear_thermal_expansion_at_300_K_by_PBEsol_in_10⁻⁶/K": 6.9, "mean_linear_thermal_expansion_from_300_to_1000_K_by_PBEsol_in_10⁻⁶/K": 7.6, "mean_Grüneisen_parameter_at_300_K_by_PBEsol": 1.6, "thermal_pressure_coefficient_at_300_K_by_PBEsol_in_MPa/K": 3.61, "Reuss_bulk_modulus_at_300_K_by_PBEsol_in_GPa": "171.0 (and 177.0 at 0 K without vibrations)", "heat_capacity_at_constant_pressure_at_300_K_by_PBEsol_in_J/(K·mol_of_atoms)": 21.5, "volume_at_300_K_with_vibrations_by_PBEsol_in_Å³_per_atom": "15.68 (and 15.55 without them)", "mean_linear_thermal_expansion_at_300_K_in_the_full_quasi-harmonic_approximation_by_PBEsol_in_10⁻⁶/K": 7.2, "share_of_the_positive_part_of_the_expansion_at_300_K_that_modes_with_a_negative_Grüneisen_parameter_cancel_by_PBEsol_in_%": 0}, "notes_on_the_results": {"notes": ["Thermal expansion, quasi-harmonic to first order, in the DFT code with PBEsol, after relaxing the crystal again in that method, to 15.55 Å³ per atom. The phonons are frozen waves at 4 special wavevectors, in supercells of up to 32 atoms, with the crystal pulled and pushed by up to 0.8%. The wavevectors were chosen by the learned potentials PET-OMAD and PET-MAD, which give 7.5 and 6.7 × 10⁻⁶/K for the mean coefficient, on structures that the potentials relaxed and DFT didn't. In our tests such a set typically missed a denser one's mean coefficient by 1%, and one time in ten by 4%.", "At 300 K the mean linear coefficient is 6.9 × 10⁻⁶/K. The mean coefficient is 4.2 at 100 K, 6.2 at 200 K, 7.3 at 400 K, 7.5 at 500 K, 7.7 at 700 K, 7.8 at 1000 K and 7.8 at 1300 K, and averages 7.6 from 300 to 1000 K. The modes and the stiffness are kept as at 0 K, so a real crystal's coefficient usually rises further when hot.", "At 300 K the coefficient is the mean Grüneisen parameter, 1.60, times the heat capacity, 2.26 J/(K cm³), over three times the bulk modulus, 174.0 GPa by Reuss's bound, all at the volume that zero-point motion gives at 0 K. The first two multiply to the thermal pressure coefficient, by which the pressure rises at fixed volume: 3.61 MPa/K. The full quasi-harmonic approximation, which lets the crystal soften as it swells and here, as a simplification, takes each frequency as a straight line in the strain, gives 7.2 × 10⁻⁶/K, which is no surer.", "The lowest third of the modes, at 118 cm⁻¹ on average and with 62% of their kinetic energy on Sn, have a Grüneisen parameter of 1.80, and add 3.0 × 10⁻⁶/K to the mean coefficient. For the middle third (193 cm⁻¹, 86% on Nb) those are 1.70 and 2.7, and for the highest (513 cm⁻¹, 71% on C) 1.23 and 1.3. In our test, a finer set of wavevectors typically moved such a parameter by under 0.1, but by up to 0.4, and a frequency by up to 6%. No mode at these wavevectors has a negative Grüneisen parameter.", "Zero-point motion changes the static crystal's volume by +0.41%, and warming to 300 K by a further +0.41%, which makes 15.68 Å³ per atom. That takes the bulk modulus from the static crystal's 177.0 GPa to 171.0. The heat capacity at 300 K is 21.3 J/(K·mol of atoms) at constant volume, and 21.5 at constant pressure. Of each, 0.3 is the electrons'.", "The calculated modes' frequencies follow, in cm⁻¹ at the volume of 0 K, with each one's Grüneisen parameter under an even pressure in brackets. At A, which stands for 6.2% of the zone: 4 × 42 (2.27), 2 × 67 (2.17), 4 × 95 (2.36), 2 × 181 (2.16), 4 × 195 (1.10), 2 × 265 (1.36), 2 × 564 (1.30), 4 × 643 (0.99). At q = (1/4, 0, 1/2), which stands for 37.5% of the zone: 2 × 80 (2.01), 2 × 92 (1.55), 2 × 124 (1.59), 2 × 130 (1.90), 2 × 153 (2.00), 2 × 176 (1.97), 2 × 193 (1.21), 2 × 212 (1.99), 2 × 259 (1.46), 2 × 569 (1.19), 2 × 615 (1.13), 2 × 626 (1.00). At L, which stands for 18.8% of the zone: 2 × 94 (2.20), 2 × 135 (1.36), 2 × 146 (1.49), 2 × 172 (1.32), 2 × 181 (1.37), 2 × 184 (1.97), 2 × 196 (1.88), 2 × 228 (1.50), 2 × 244 (1.52), 2 × 567 (1.22), 2 × 613 (1.00), 2 × 617 (1.00). At q = (1/4, 1/4, 1/2), which stands for 37.5% of the zone: 2 × 107 (1.75), 2 × 132 (1.60), 2 × 141 (1.68), 2 × 164 (2.04), 2 × 173 (1.51), 2 × 183 (2.11), 2 × 215 (1.59), 2 × 216 (1.68), 2 × 246 (1.42), 2 × 563 (1.18), 2 × 606 (1.06), 2 × 611 (1.04). Here q is in the reciprocal axes of the conventional cell.", "In DFT the crystal is stable at the wavevectors that were calculated, near the volume that zero-point motion gives it, and hasn't been tested elsewhere. The electrons are smeared by 0.25 eV, which can hide an instability that comes from states near the Fermi level. The crystal is stable throughout the zone in the learned potentials PET-OMAD, PET-MAD and PET-OMat, on structures that the potentials relaxed and DFT didn't. Left out are defects, melting and other changes of phase, and any anharmonicity beyond the modes' shift with strain."], "on_the_method": {"caveats": ["The wavevectors were chosen by the learned potentials PET-OMAD and PET-MAD, which give 7.5 and 6.7 × 10⁻⁶/K for the mean coefficient, on structures that the potentials relaxed and DFT didn't. In our tests such a set typically missed a denser one's mean coefficient by 1%, and one time in ten by 4%.", "For the middle third (193 cm⁻¹, 86% on Nb) those are 1.70 and 2.7, and for the highest (513 cm⁻¹, 71% on C) 1.23 and 1.3. In our test, a finer set of wavevectors typically moved such a parameter by under 0.1, but by up to 0.4, and a frequency by up to 6%."]}}, "run_times": {"this_calculation": ["PBEsol single point, 24 runs: from 3 s (8 atoms, 98 k-points) to 44 s (16 atoms, 120 k-points) on 4 vCPUs, summing to 7.9 min.", "PBEsol single point, 14 runs (32 atoms, 60 k-points): 20 to 39 s each on 16 vCPUs, summing to 6.4 min.", "PBEsol relaxation, 2 runs (8 atoms): 6 s (432 k-points, 5 steps) and 8 s (900 k-points, 4 steps) on 4 vCPUs (AMD EPYC).", "The learned potential PET-OMAD, relaxation, and quasi-harmonic phonons in supercells (8-atom unit cell): 65 s on 4 vCPUs (AMD EPYC).", "The learned potential PET-MAD, relaxation, and quasi-harmonic phonons in supercells (8-atom unit cell): 88 s on 4 vCPUs (AMD EPYC).", "The learned potential PET-OMat, relaxation, and quasi-harmonic phonons in supercells (8-atom unit cell): 72 s on 4 vCPUs (AMD EPYC).", "Together these used 2.5 vCPU-hours."]}}